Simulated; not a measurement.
{"material": "amorphous La₄₄W₃₀Nb₂₆ oxide", "family": "optical oxide films and glasses", "design": {"base": "La", "second": "Nb", "second_percent": 26, "third": "W", "third_percent": 30, "fourth": null, "fourth_percent": 0}, "nominal_atomic_percent": {"La": 13.71, "Nb": 8.1, "O": 68.85, "W": 9.35}, "method": "One cell of this glass, which learned potentials quenched from the melt and DFT then relaxed. One cell's values scatter about the glass's. Springs kept the hot anions from pairing. So fast a quench leaves more disorder than a real glass has, and the composition may really crystallise or unmix. VASP then calculated the cells in r²SCAN+rVV10 at one k-point, without spin. A cell counts as relaxed if no force is over 0.15 eV/Å. A learned potential proposes how the ions follow a strain or a field, and directions in which it slides are pinned. That can leave one cell's modulus a fifth too high. The moduli are Voigt's averages, an upper bound. Neighbours are counted within 1.32 times the cation's usual distance to its three nearest anions, and their means are over the cations. The mean bond length averages each kind of bond's median. The formation energy is from the elements' crystals and molecules, whose runs had their own cutoff and k-meshes, with no correction. The electrons' responses are plain r²SCAN's. The spectrum is of independent electrons on a finer mesh, with the empty bands raised by HSE06's shift. Tauc's line is fitted where α is 30,000 to 200,000 per cm, and no gap is given where it ends well below the cells' lowest transitions. The index is at 633 nm, from ε∞ in a finite field, with that spectrum's dispersion.", "check_against_measurements": {"summary": "Against measurements on dense films and bulk glasses of oxides and oxynitrides, this method's mean error, and its root-mean-square error in a change, were: density 1% low and 5% (45 cases); Young's modulus 18% low and 21% (29 cases); index 1% high and 3% (34 cases); dielectric constant κ 3% low and 37% (76 cases); Tauc gap 13% low and 23% (31 cases, and 1 with no value). Over amorphous materials of all sorts, they were 1% high and 2% for 50 bond lengths, and 1% high and 13% for 53 coordination numbers. No formation energy or thermal conductivity was compared.", "properties": {"density": {"bar": "met", "least_change_taken_as_resolved": "12%"}, "Young's modulus": {"bar": "missed, with an error in a change of 21% (23% among films), against a bar of 11% and 64% for predicting no change", "least_change_taken_as_resolved": "26%"}, "refractive index": {"bar": "missed, with an error in a change of 4.1% among films, against a bar of 3.5% and 19% for predicting no change", "least_change_taken_as_resolved": "7%"}, "dielectric constant κ": {"bar": "missed, with an error in a change of 37% (45% among films), against a bar of 15% and 90% for predicting no change", "least_change_taken_as_resolved": "57%"}, "Tauc gap": {"bar": "missed, with an error in a change of 23%, against a bar of 9% and 39% for predicting no change", "least_change_taken_as_resolved": "26%"}, "mean bond length": {"bar": "missed, with an error in a change of 2.7% among films, against a bar of 2% and 22% for predicting no change", "least_change_taken_as_resolved": "4%"}, "mean coordination number": {"bar": "missed, with an error in a change of 13% (15% among films), against a bar of 10% and 69% for predicting no change", "least_change_taken_as_resolved": "17%"}}}, "known_limit": "In the comparison with measurements, five of nine films with much La or Zr had a calculated κ of 1.6 to 1.8 times the measured one, though two of LaLuO₃ had a third too little. So a rise in κ that comes from adding either may not be real.", "atoms_in_the_cell": {"La": 14, "Nb": 8, "O": 68, "W": 9}, "density_g_per_cm3": 5.879, "youngs_modulus_gpa": 56.002, "mean_coordination": 6.194, "mean_bond_length_angstrom": 2.204, "formation_energy_ev_per_atom": -3.099, "bulk_modulus_gpa": 55.071, "shear_modulus_gpa": 21.045, "failures": [], "structure_from_the_learned_potential": {"cubic_cell_side_angstrom": 11.678, "positions_angstrom": {"La": [[7.261, 5.613, 11.56], [1.222, 1.52, 1.138], [9.943, 2.727, 5.789], [6.418, 2.458, 9.712], [0.913, 9.445, 4.209], [10.589, 10.76, 7.345], [3.884, 8.018, 6.433], [5.137, 3.239, 2.44], [1.848, 7.226, 10.828], [8.562, 8.037, 6.003], [5.422, 10.285, 3.593], [1.405, 2.841, 8.36], [4.04, 11.111, 9.869], [10.167, 8.039, 1.509]], "Nb": [[2.204, 2.612, 4.926], [2.705, 11.246, 6.617], [10.156, 8.034, 9.633], [9.389, 4.451, 8.553], [7.192, 9.047, 11.652], [9.223, 10.777, 3.85], [9.799, 11.42, 10.717], [4.713, 4.045, 6.318]], "O": [[4.006, 2.376, 9.715], [9.817, 3.89, 3.765], [7.164, 2.497, 1.296], [6.441, 10.251, 1.158], [8.121, 6.631, 4.021], [1.546, 10.942, 2.371], [0.945, 10.756, 6.168], [5.572, 7.665, 4.301], [8.197, 0.087, 2.469], [6.359, 8.067, 7.489], [6.45, 5.388, 2.145], [5.663, 0.772, 11.438], [4.148, 3.192, 4.576], [1.643, 1.855, 3.416], [9.374, 5.353, 1.249], [10.242, 6.1, 8.772], [0.649, 2.443, 6.018], [11.612, 3.606, 1.533], [11.144, 0.416, 0.014], [8.608, 4.428, 6.937], [7.882, 7.703, 1.128], [8.336, 7.762, 9.954], [3.832, 9.417, 2.04], [3.17, 1.022, 5.568], [1.708, 2.772, 10.768], [1.342, 7.841, 6.299], [9.725, 0.482, 5.035], [9.031, 9.725, 11.639], [5.928, 7.492, 11.232], [4.43, 5.814, 6.562], [11.0, 7.347, 11.181], [2.953, 9.259, 11.017], [11.452, 6.236, 2.836], [4.14, 5.543, 3.163], [7.739, 9.682, 4.251], [6.385, 5.935, 9.273], [10.208, 9.548, 5.223], [10.674, 9.891, 9.687], [2.976, 5.085, 10.308], [2.252, 7.451, 3.828], [3.003, 3.446, 6.838], [8.278, 3.941, 9.987], [5.553, 0.777, 2.495], [0.57, 7.662, 8.929], [8.199, 0.562, 11.399], [0.945, 5.296, 7.496], [8.01, 1.577, 6.96], [6.015, 11.618, 5.602], [4.109, 7.598, 8.972], [10.561, 6.508, 6.0], [5.778, 3.285, 7.569], [3.807, 10.103, 7.676], [2.756, 11.615, 0.188], [5.29, 3.91, 11.418], [8.127, 10.397, 7.165], [1.15, 8.668, 1.126], [2.258, 0.506, 8.237], [6.0, 0.343, 8.499], [10.521, 10.027, 2.718], [10.213, 8.406, 7.664], [6.252, 4.748, 4.854], [2.085, 5.904, 1.314], [9.771, 0.544, 9.067], [6.213, 9.495, 9.94], [3.231, 3.063, 1.145], [10.672, 3.18, 8.17], [1.723, 4.506, 4.061], [3.295, 9.927, 5.064]], "W": [[3.436, 3.524, 11.015], [7.023, 0.122, 7.039], [2.455, 9.972, 1.081], [6.442, 6.153, 3.78], [2.401, 5.866, 3.058], [5.861, 7.64, 9.203], [10.577, 4.728, 2.388], [0.153, 6.842, 7.228], [6.883, 0.738, 1.157]]}}, "structure_relaxed_by_dft": {"cubic_cell_side_angstrom": 11.533, "positions_angstrom": {"La": [[7.208, 5.468, 0.158], [1.219, 1.571, 1.053], [9.67, 2.764, 5.918], [6.377, 2.871, 9.167], [0.944, 9.483, 4.171], [10.381, 10.609, 7.194], [3.837, 7.911, 6.231], [5.118, 3.184, 2.339], [1.832, 7.211, 10.669], [8.438, 7.83, 5.96], [5.665, 10.135, 3.318], [1.698, 2.711, 8.124], [4.182, 10.979, 9.742], [10.073, 8.019, 1.576]], "Nb": [[1.83, 2.637, 4.735], [2.724, 11.106, 6.624], [9.962, 8.034, 9.636], [9.532, 4.247, 8.924], [7.121, 8.841, 11.317], [9.135, 10.674, 3.872], [9.831, 11.324, 10.477], [4.542, 3.89, 5.736]], "O": [[4.01, 2.615, 9.44], [9.907, 3.828, 3.874], [7.284, 2.563, 1.404], [6.472, 10.213, 0.852], [7.727, 6.238, 4.351], [1.6, 10.917, 2.299], [0.945, 10.639, 6.267], [5.388, 7.728, 4.184], [7.84, 0.056, 2.788], [6.395, 7.704, 7.378], [6.049, 5.606, 2.229], [6.071, 1.018, 11.008], [3.761, 2.816, 4.23], [1.066, 1.694, 3.438], [9.279, 5.424, 1.617], [10.151, 6.015, 8.872], [0.45, 2.531, 6.027], [11.415, 3.646, 1.383], [11.339, 0.6, 11.034], [8.338, 3.975, 7.568], [7.789, 7.679, 1.131], [8.106, 7.49, 9.794], [3.858, 9.304, 2.012], [2.804, 1.307, 5.926], [1.728, 2.932, 10.526], [1.304, 7.637, 6.311], [9.725, 0.453, 5.112], [9.047, 9.415, 11.114], [5.83, 7.282, 11.057], [5.02, 5.785, 5.774], [10.817, 7.247, 11.125], [3.021, 9.171, 10.855], [11.487, 6.358, 2.828], [3.836, 5.344, 3.44], [7.777, 9.352, 4.16], [6.24, 5.503, 9.197], [10.199, 9.346, 5.123], [10.73, 9.875, 9.474], [3.128, 5.26, 10.316], [2.232, 7.461, 3.865], [2.759, 4.021, 6.276], [8.419, 3.8, 10.35], [5.435, 0.779, 2.168], [0.474, 7.714, 8.899], [8.611, 0.387, 0.295], [1.002, 5.251, 7.792], [7.661, 1.529, 6.454], [5.628, 11.296, 5.473], [4.075, 7.278, 8.688], [10.375, 6.144, 6.133], [5.347, 3.005, 7.059], [3.922, 9.912, 7.561], [2.894, 0.028, 0.178], [5.299, 3.852, 11.373], [7.901, 10.229, 6.933], [1.132, 8.68, 1.071], [2.379, 0.358, 8.378], [5.912, 0.482, 8.342], [10.387, 10.129, 2.601], [9.978, 8.251, 7.647], [6.056, 4.074, 4.35], [2.193, 6.012, 1.294], [9.241, 0.522, 8.912], [6.089, 9.219, 9.659], [3.117, 3.11, 1.13], [10.785, 3.02, 8.382], [1.271, 4.399, 3.749], [3.141, 9.903, 5.05]], "W": [[3.441, 3.621, 10.884], [6.753, 0.071, 6.814], [2.517, 9.919, 1.033], [6.015, 5.998, 3.998], [2.181, 5.884, 3.045], [5.815, 7.265, 9.051], [10.638, 4.727, 2.527], [0.117, 6.695, 7.309], [6.954, 0.844, 1.052]]}}, "run_times": ["melt and quench on the learned potential PET-MAD-S 1.6 (with VASP's single points, to correct its pressure), 6 runs (99 to 103 atoms): 7,924 to 17,764 s each on 4 vCPUs (AMD EPYC).", "r²SCAN+rVV10 relaxation in VASP, 6 runs (99 to 103 atoms): 3,011 to 10,565 s each on 16 vCPUs (AMD EPYC).", "r²SCAN response to a field in VASP, 4 runs (99 to 103 atoms): 4,484 to 6,219 s each on 16 vCPUs (AMD EPYC, Intel Xeon).", "r²SCAN+rVV10 force constants in VASP, 4 runs (99 to 103 atoms): 1,278 to 1,511 s each on 16 vCPUs (AMD EPYC).", "r²SCAN+rVV10 elastic constants in VASP, 6 runs (99 to 103 atoms): 1,664 to 3,647 s each on 16 vCPUs (AMD EPYC, Intel Xeon).", "HSE06 levels in VASP, 4 runs (99 to 103 atoms): 450 to 603 s each on 16 vCPUs (AMD EPYC).", "r²SCAN optical spectrum in VASP, 4 runs (99 to 103 atoms): 1,017 to 1,688 s each on 16 vCPUs (AMD EPYC, Intel Xeon).", "a step, with no result, 2 runs: 9,551 to 10,536 s each on 16 vCPUs (AMD EPYC, Intel Xeon)."]}